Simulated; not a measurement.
{"formula": "La2YCu6", "space_group": "P6/mmm", "property": "relaxed structure and formation energy", "method": {"name": "r²SCAN", "program": "dft", "known_error": "On alloys and other crystals with few anions or none in our tests, it missed measured formation enthalpies by 0.05 eV per atom and volumes by 1.5% on average. Its competing phases and elements may have used any of our builds. Put on one zero, their energies agreed within 0.13 meV per atom in nine of ten, but about one magnetic run in fifty ended in another state."}, "notes": ["A learned potential took the relaxation's first steps, and DFT finished it. No distortion of lower symmetry was looked for, except any that an order of spins or orbitals brings, so the crystal may be unstable against one.", "The hull is built from a list of measured and predicted phases of these elements, in the same method. Most of those were relaxed by a learned potential and then loosely by DFT, which in a few left the potential's cell as it was.", "In our tests the cohesive energies of 22 transition metals missed by 0.4 eV per atom on average, and a compound carries its elements' errors in proportion.", "The states at the Fermi level are averaged over about 0.1 eV.", "The formation energy is relative to double hcp La, hcp Y (ferromagnetic in r²SCAN, unlike the real metal; the moments lower that metal by about 40 meV per Y atom) and fcc Cu.", "Our list of phases has no other structure of this formula, so none was compared."], "structure": {"cell": {"a": 7.4, "c": 3.751}, "sites": [["La", "2c", "1/3", "2/3", 0], ["Y", "1a", 0, 0, 0], ["Cu", "6k", 0.3294, 0, 0.5]], "relaxed_in": "r²SCAN", "before_relaxation": {"source": "a calculated one from the Alexandria database", "space_group": "P6/mmm", "cell": {"a": 7.447, "c": 3.771}, "sites": [["La", "2c", "1/3", "2/3", 0], ["Y", "1a", 0, 0, 0], ["Cu", "6k", 0.33, 0, 0.5]]}}, "values": {"formation_energy_eV_per_atom": -0.197, "energy_above_hull_meV_per_atom": 15, "cohesive_energy_eV_per_atom": 4.12, "band_gap_eV": 0.0, "states_at_fermi_level_per_eV_per_atom": 0.62, "unenhanced_sommerfeld_coefficient_mJ_per_K2_per_mol_of_atoms": 1.46, "density_g_per_cm3": 6.98, "volume_Å3_per_atom": 19.77, "magnetic_order": "none", "dimensions_of_bonding": 3, "is_polar": false, "nearest_neighbours_Å": {"Cu–Cu": 2.44, "Y–Cu": 3.08, "La–Cu": 3.11}, "neighbours": {"La": "12 Cu at 3.11 Å and 2 La at 3.75 Å", "Y": "12 Cu at 3.08 Å", "Cu": "3 Cu (2 at 2.44 and 1 at 2.52 Å), 2 Y at 3.08 Å and 4 La at 3.11 Å"}, "shortest_distances_of_other_pairs_Å": {"Y–Y": 3.75}, "lowest_mixture_of_other_formulas": [{"formula": "LaCu2", "space_group": "P6/mmm", "share_of_atoms": 0.667, "formation_energy_eV_per_atom": -0.195, "structure_is_from": "the Materials Project"}, {"formula": "YCu2", "space_group": "Imma", "share_of_atoms": 0.333, "formation_energy_eV_per_atom": -0.244, "structure_is_from": "the Materials Project"}], "energy_above_that_mixture_meV_per_atom": 15}, "notes_on_the_results": {"notes": ["The relaxed crystal is itself among the listed phases, one from Alexandria.", "No lower state came from starting with parallel spins."]}, "run_times": {"relaxation_and_ground_state": ["The learned potential PET-MAD, first guess at the structure, which DFT may not use (9 atoms): 14 s on 4 vCPUs (AMD EPYC).", "r²SCAN single point, 5 runs (9 atoms): from 10 s (250 k-points, light settings) to 17 s (637 k-points) on 4 vCPUs (AMD EPYC), summing to 70 s.", "r²SCAN relaxation (9 atoms, 250 k-points, 4 steps): 18 s on 4 vCPUs (AMD EPYC).", "r²SCAN relaxation (9 atoms, 637 k-points, 5 steps): 12 s on 16 vCPUs (AMD EPYC).", "r²SCAN single point with band energies (9 atoms, 297 k-points, bands at 132 k-points): 10 s on 16 vCPUs (AMD EPYC).", "Together these used 13 vCPU-minutes."]}}